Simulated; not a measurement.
{"formula": "Ca3Mn2SbO9", "space_group": "P-1", "property": "magnetic ground state among collinear orders", "method": {"name": "r²SCAN+U (U = 1.7 eV on Mn)", "program": "dft", "known_error": "On oxides and halides with a U in our tests, it told rightly whether a magnet has a net moment or is an antiferromagnet in 158 of 184, missed measured ordered moments by 0.3 μB on average, and gave an order to 10 of 11 that really have none. Its competing phases and elements may have used any of our builds. Put on one zero, their energies agreed within 0.13 meV per atom in nine of ten, but about one magnetic run in fifty ended in another state."}, "notes": ["The moments are spins alone, and a site's is that within a sphere whose radius is about 0.4 of its atom's shortest bond.", "A label such as Mn1 counts that element's sites, in the structure's order.", "The values with spin–orbit coupling rest on a further run, with no atom moved and the spins started along c. All the others leave it out.", "The polarisation is averaged over about 0.1 eV."], "caution": "Some of these results are doubtful; see the notes after them.", "values": {"magnetic_order": "ferromagnetic", "kind_of_order_is_decided_in_this_method": false, "net_moment_μB_per_formula_unit": 7.0, "magnetisation_T": 0.48, "site_moments_μB": {"Mn1": 2.82, "Mn2": 2.73, "Mn3": 3.22, "Mn4": 3.36, "Mn5": 2.91, "O1": -0.03, "O8": -0.05}, "spin_polarisation_at_fermi_level_percent": 100, "whole_band_gap_of_the_insulating_spin_eV": 2.96, "with_spin_orbit": {"sizes_of_spin_moments_μB": {"Mn": {"from": 2.73, "to": 3.36}}, "net_spin_moment_μB_per_formula_unit": 7.0}, "without_it_on_the_same_k_points": {"sizes_of_spin_moments_μB": {"Mn": {"from": 2.73, "to": 3.36}}, "net_spin_moment_μB_per_formula_unit": 7.0}, "list_of_orders": [{"order": "spins opposed in none of the Mn3–Mn4 pairs at 3.76 Å, none of the Mn3–Mn5 pairs at 3.78 Å, none of the Mn1–Mn5 pairs at 3.78 Å, none of the Mn1–Mn2 pairs at 3.79 Å and 1/3 of the Mn4–Mn4 pairs at 5.49 Å", "energy_meV_per_magnetic_atom": 0.0}, {"order": "parallel spins", "energy_meV_per_magnetic_atom": 0}, {"order": "spins opposed in none of the Mn3–Mn4 pairs at 3.76 Å, none of the Mn3–Mn5 pairs at 3.78 Å, none of the Mn1–Mn5 pairs at 3.78 Å, all of the Mn1–Mn2 pairs at 3.79 Å and 1/3 of the Mn4–Mn4 pairs at 5.49 Å", "energy_meV_per_magnetic_atom": 3.3}, {"order": "spins opposed in all of the Mn3–Mn4 pairs at 3.76 Å, all of the Mn3–Mn5 pairs at 3.78 Å, all of the Mn1–Mn5 pairs at 3.78 Å, all of the Mn1–Mn2 pairs at 3.79 Å and none of the Mn4–Mn4 pairs at 5.49 Å", "energy_meV_per_magnetic_atom": 76}]}, "structure": {"cell": {"a": 5.491, "b": 7.572, "c": 16.243, "alpha": 89.86, "beta": 88.16, "gamma": 89.77}, "sites": [["Ca", "2i", 0.0326, 0.2348, 0.168], ["Ca", "2i", 0.0359, 0.2489, 0.4981], ["Ca", "2i", 0.0527, 0.2365, 0.8361], ["Ca", "2i", 0.4547, 0.757, 0.6787], ["Ca", "2i", 0.4447, 0.7668, 0.0056], ["Ca", "2i", 0.4462, 0.7562, 0.3306], ["Mn", "1a", 0, 0, 0], ["Mn", "1c", 0, 0.5, 0], ["Mn", "2i", 0.0052, 0.0014, 0.6707], ["Mn", "2i", 0.0072, 0.4985, 0.6689], ["Mn", "2i", 0.4924, 0.0021, 0.1632], ["Sb", "1f", 0.5, 0, 0.5], ["Sb", "1h", 0.5, 0.5, 0.5], ["Sb", "2i", 0.4901, 0.4979, 0.1614], ["O", "2i", 0.0257, 0.7474, 0.9733], ["O", "2i", 0.0228, 0.7508, 0.3037], ["O", "2i", 0.0342, 0.7519, 0.6438], ["O", "2i", 0.192, 0.5446, 0.0966], ["O", "2i", 0.1988, 0.9617, 0.094], ["O", "2i", 0.2148, 0.5492, 0.4367], ["O", "2i", 0.2161, 0.9522, 0.4342], ["O", "2i", 0.2344, 0.9664, 0.7678], ["O", "2i", 0.2264, 0.5463, 0.7739], ["O", "2i", 0.2924, 0.0376, 0.9322], ["O", "2i", 0.2813, 0.0416, 0.2589], ["O", "2i", 0.293, 0.0501, 0.5985], ["O", "2i", 0.2841, 0.4554, 0.2614], ["O", "2i", 0.2972, 0.4493, 0.6005], ["O", "2i", 0.2998, 0.4548, 0.9387], ["O", "2i", 0.4631, 0.2453, 0.1337], ["O", "2i", 0.4685, 0.2497, 0.4639], ["O", "2i", 0.4928, 0.2472, 0.8128]], "relaxed_in": "r²SCAN+U (U = 1.7 eV on Mn)", "starting_structure": "a calculated one from the Materials Project"}, "ground_state": {"method": "r²SCAN+U", "program": "dft", "energy_above_hull_meV_per_atom": 22}, "notes_on_the_results": {"notes": ["By their coarse meshes of k-points, the list's energies can be several meV off.", "The magnetic order is undecided, since the lowest states are too close to rank with confidence. One of them has opposed spins and no net moment, and the values are for another. The pairs that O bridges at over 140° are Mn–O–Mn at 3.76 to 3.92 Å (153 to 160°).", "This is the lowest state found from 50 collinear starts. The list's distances and energies, per Mn, are from rougher runs with fewer k-points, on the structure relaxed from parallel spins. With the full k-points, and relaxed only where that promised a gain, the best other state lies within 0.1 meV per Mn of it. The list leaves out further states, from +3.5 up.", "The electrons with a U may settle in several states, and this is the lowest that a search found in this cell.", "It is a half-metal, with its gap in the minority spin.", "The crystal comes out as a metal with its U, which suits insulators: a U favours moments, and an order of charges or orbitals that would open a gap can be missed."]}}